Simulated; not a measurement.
{"formula": "AgMnF5", "space_group": "P-1", "property": "Bader charges", "method": {"name": "r²SCAN+U (U = 1.7 eV on Mn), with Bader's analysis of the density", "program": "our DFT code", "known_error": "In our tests on over 100 crystals, our DFT code's and VASP's mean charges of an element differed by 0.01 e in the median, and by about 0.3 e at most, in perchlorates, where our DFT code's match a calculation with all the electrons."}, "notes": ["Sites are numbered by element in the order of the structure's list, and are given only where an element's atoms differ by 0.05 e or more.", "A Bader charge is not an oxidation state: in a salt it's usually smaller, and in an alloy it also counts how the atoms share the space.", "Our own script averages the atoms' charges, and gives any maximum of the density on a bond between two like atoms of a non-metal or metalloid to those atoms.", "Electrons between the atoms, as in an electride, count as an atom's unless the density has a maximum there.", "The remaining notes are on the crystal's structure and ground state.", "r²SCAN+U can choose the wrong magnetic order, or give one to a crystal that really has none."], "caution": "The crystal's structure or ground state is in some doubt; see the notes after the results.", "structure": {"cell": {"a": 5.319, "b": 5.44, "c": 7.556, "alpha": 97.35, "beta": 107.88, "gamma": 107.09}, "sites": [["Ag", "2i", 0.2445, 0.4941, 0.7475], ["Mn", "1a", 0, 0, 0], ["Mn", "1f", 0.5, 0, 0.5], ["F", "2i", 0.1786, 0.8254, 0.889], ["F", "2i", 0.2287, -0.003, 0.2388], ["F", "2i", 0.2548, 0.3175, 0.011], ["F", "2i", 0.2568, 0.671, 0.4911], ["F", "2i", 0.3149, 0.158, 0.6196]], "relaxed_in": "r²SCAN+U (U = 1.7 eV on Mn)", "starting_structure": "a calculated one from the Alexandria database"}, "values": {"mean_charges_e": {"Ag": 1.15, "Mn": 2.16, "F": -0.66}, "charges_of_unlike_sites_e": {"Mn1": 2.23, "Mn2": 2.1, "F1": -0.63, "F2": -0.69, "F3": -0.65, "F4": -0.68, "F5": -0.66}, "mean_basin_volumes_Å3": {"Ag": 17.1, "Mn": 6.8, "F": 14.5}}, "ground_state": {"method": "r²SCAN+U", "program": "our DFT code", "energy_above_hull_meV_per_atom": 1, "magnetic_order": "ferrimagnetic"}, "notes_on_the_results": {"notes": ["The remaining notes are on the crystal's structure and ground state.", "The crystal comes out as a metal with its U, which suits insulators: a U favours moments, and an order of charges or orbitals that would open a gap can be missed."]}, "run_times": {"this_property": ["Our DFT code, r²SCAN+U single point with Bader charges (14 atoms, 540 k-points, spin-polarised): 2.0 min on 16 vCPUs (AMD EPYC)."]}}